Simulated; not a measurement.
{"formula": "ThH2Cl2", "space_group": "R-3m", "property": "orbital make-up of the electronic states", "method": {"name": "r²SCAN+rVV10, with Löwdin's projections of the states", "program": "our DFT code", "known_error": "In our tests on 61 crystals, our DFT code and VASP agreed within 0.05 eV on a centre and 1 point on a share nine times in ten, but another choice of orbitals often changes a share by 10 to 60% of itself, and typically moves a centre by 0.1 eV, or by 0.3 for an early metal's d and 0.7 for a metal's p."}, "notes": ["Our DFT code projects the states on free atoms' orbitals, made orthogonal by Löwdin's method, and our own script averages over energy, so counts and shares are approximate.", "A shell's centre is the mean energy of the middle 80% of its filled states, over all its element's atoms, and its marks are the means around their 10% and 90% points. Its count includes its share of the bonds, so a formally empty shell has one too.", "Energies are from the valence-band top, and states are counted down to −12 eV, or −17 for Th 6d and Cl 3p. A shell may have gaps between its marks, so its centre is a mean and needn't be a level. Weight in a distant band can pull a mark far out, and the centre too.", "The shares of the highest filled and the lowest empty state are means over any states that are degenerate with them. Those within 0.3 eV can differ, since a flatter band nearby can outweigh that state.", "In reality the 5f states of Th are much changed by spin–orbit coupling and by correlation, which are left out, so their figures are only a rough guide.", "The rest of the states lies in shells that aren't named, such as most elements' outer s, or in no orbital, as between the atoms. Most metals' empty p shells aren't projected on, so their neighbours' counts and shares take in part of that weight.", "The d shell of Th is wide enough to take in part of the neighbours' states, so its weight in the filled states can be too high.", "The f shell of Th is empty in the free atom, so its count is mixed in from other states, and its weight in the filled states depends much on the projection.", "r²SCAN puts the empty f levels of Th too low, so their share of the lowest empty states can be too high.", "These states are calculated without spin–orbit coupling, which would split Th 5f and Th 6d.", "The remaining notes are on the crystal's structure and ground state.", "The gap in r²SCAN+rVV10 is typically 20 to 30% too narrow, by our tests.", "With spin–orbit coupling a gap in r²SCAN+rVV10 is usually too narrow, so it needn't be nearer the real one than the gap without."], "structure": {"cell": {"a": 3.799, "c": 22.955}, "sites": [["Th", "3a", 0, 0, 0], ["H", "6c", 0, 0, 0.3122], ["Cl", "6c", 0, 0, 0.4223]], "relaxed_in": "r²SCAN+rVV10", "starting_structure": "a calculated one from the Alexandria database"}, "values": {"filled_shells": {"Th 6d": {"electrons_per_atom": 2.2, "centre_eV": null, "lower_mark_eV": null, "upper_mark_eV": -0.9}, "Th 5f": {"electrons_per_atom": 0.6, "centre_eV": -1.33, "lower_mark_eV": -3.0, "upper_mark_eV": -0.2}, "H 1s": {"electrons_per_atom": 1.0, "centre_eV": -2.3, "lower_mark_eV": -4.6, "upper_mark_eV": -0.3}, "Cl 3p": {"electrons_per_atom": 5.3, "centre_eV": -2.09, "lower_mark_eV": -3.4, "upper_mark_eV": -0.9}}, "shares_within_0.3_eV_of_the_valence_band_top_percent": {"H 1s": 38, "Cl 3p": 33, "Th 5f": 18, "Th 6d": 6, "the rest": 5}, "shares_within_0.3_eV_of_the_conduction_band_bottom_percent": {"Th 6d": 49, "Th 5f": 44, "Cl 3p": 3, "the rest": 3}, "shares_of_the_highest_filled_state_percent": {"H 1s": 50, "Th 5f": 25, "Cl 3p": 18, "the rest": 7}, "shares_of_the_lowest_empty_state_percent": {"Th 6d": 91, "Cl 3p": 8, "the rest": 1}}, "ground_state": {"method": "r²SCAN+rVV10", "program": "our DFT code", "energy_above_hull_meV_per_atom": 19, "magnetic_order": "none"}, "notes_on_the_results": {"notes": ["Part of Th 6d lies far down, among the s bands, which pull its lower mark down to −10.4 eV, and can pull its centre too, which comes out at −3.20 eV, so neither is given as a value."]}, "run_times": {"this_property": ["Our DFT code, r²SCAN+rVV10 single point with density of states (5 atoms, 8×8×8 k-mesh, 17×17×17 k-mesh for the density of states): 9 s on 16 vCPUs (AMD EPYC)."]}}